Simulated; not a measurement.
{"formula": "Bi2Fe2Ga2O9", "space_group": "Pbam", "property": "band gap and magnetic moments under pressure", "method": {"name": "r²SCAN+U (U = 2.5 eV on Fe), from cells of slightly less and more volume with the shape and atoms relaxed, at 0 K", "program": "dft", "known_error": "In our tests of r²SCAN on nine mostly stiff crystals without moments, the gap's dE/d ln V was on average 1.0 eV from the measured one and its dE/dP 7 meV per GPa, though a soft crystal's error per GPa can be many times that, and those tests say nothing of a magnet's slopes."}, "notes": ["The slopes leave out spin–orbit coupling, which can change them.", "The remaining notes are on the crystal's structure and ground state.", "In our tests on oxides, the gap in r²SCAN with a U missed measured ones by 0.5 eV on average, and was about as often too wide as too narrow.", "r²SCAN+U can choose the wrong magnetic order, or give one to a crystal that really has none."], "caution": "Some of these results are doubtful; see the notes after them.", "values": {"gap_slope_with_pressure_meV_per_GPa": -0.9, "gap_slope_with_log_volume_eV": 0.08, "least_direct_gap_slope_with_log_volume_eV": 0.03, "log_moment_slope_with_log_volume": 0.03, "hydrostatic_bulk_modulus_GPa": 93.9}, "structure": {"cell": {"a": 8.045, "b": 8.4, "c": 5.966}, "sites": [["Bi", "4g", 0.1801, 0.3235, 0], ["Fe", "4e", 0, 0, 0.2591], ["Ga", "4h", 0.1469, 0.6617, 0.5], ["O", "2d", 0, 0.5, 0.5], ["O", "4g", 0.1522, 0.0654, 0], ["O", "4h", 0.1357, 0.0938, 0.5], ["O", "8i", 0.1281, 0.7891, 0.2441]], "relaxed_in": "r²SCAN+U (U = 2.5 eV on Fe)", "starting_structure": "a calculated one from the Open Quantum Materials Database"}, "ground_state": {"method": "r²SCAN+U", "program": "dft", "energy_above_hull_meV_per_atom": 8, "band_gap_eV": 2.17, "band_gap_with_spin_orbit_eV": 2.16, "magnetic_order": "antiferromagnetic"}, "notes_on_the_results": {"notes": ["With 2% less and more volume (steps of 0.02 in ln V), and the shape and atoms relaxed, in the same magnetic order, the pressure changes by +1.94 and −1.81 GPa, which is a bulk modulus of 93.9 GPa. Each 1% of volume changes a by 0.45%, b by 0.30% and c by 0.26%.", "The r²SCAN+U gap changes by −2 meV when squeezed and by +1 meV when stretched, so dE/d ln V is 0.08 eV and dE/dP is −0.9 meV per GPa.", "The least direct gap changes by −1 meV when squeezed and by 0 meV when stretched, so its dE/d ln V is 0.03 eV and its dE/dP is −0.4 meV per GPa.", "The integral of the spin density's size, which is 0.66 μB per atom, changes by −0.05% when squeezed and by +0.05% when stretched, so d ln m/d ln V is 0.03.", "A slope of under 1 eV in the volume is within the method's error, so even its sign is unsure.", "The remaining notes are on the crystal's structure and ground state.", "In rougher runs, whose k-points may differ, another magnetic order lies only 2.8 meV per Fe above the one that is given, and has a gap in r²SCAN+U that is about 0.4 eV wider."]}, "run_times": {"this_property": ["r²SCAN+U relaxation in a fixed cell, 6 runs (30 atoms, 120 k-points, spin-polarised): from 54 s (2 steps) to 2.0 min (5 steps) on 16 vCPUs (AMD EPYC), summing to 8.5 min.", "r²SCAN+U single point with band energies, 3 runs (30 atoms, 120 k-points, spin-polarised): from 46 s (bands at 36 k-points) to 55 s (bands at 58 k-points) on 16 vCPUs (AMD EPYC), summing to 2.5 min.", "Together these used 2.9 vCPU-hours."]}}